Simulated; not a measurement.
{"formula": "Na3US4", "space_group": "Cmmm", "property": "magnetic ground state among collinear orders", "method": {"name": "r²SCAN", "program": "dft", "known_error": "On compounds of Ce, Yb and the actinides in our tests, it told rightly whether a magnet has a net moment or is an antiferromagnet in 29 of 41, and gave moments to 30 of 43 that have no magnetic order. Its competing phases and elements may have used any of our builds. Put on one zero, their energies agreed within 0.13 meV per atom in nine of ten, but about one magnetic run in fifty ended in another state."}, "notes": ["The moments are spins alone, and a site's is that within a sphere whose radius is about 0.4 of its atom's shortest bond.", "A label such as S2 counts that element's sites, in the structure's order.", "The values with spin–orbit coupling rest on a further run, with no atom moved and the spins started along c. All the others leave it out. A small change in an actinide's spin doesn't show that the coupling matters little.", "A partly filled 5f shell has several states in r²SCAN, and a calculation can end in one that is up to 0.1 eV per atom above the lowest, with another gap and another ranking of the magnetic orders.", "The moments on uranium are the spins alone, without the orbital moment, which opposes the spin and is usually as large or larger. The real moments on uranium, and their order, may be quite different, or they may vanish.", "r²SCAN puts the filled 5f levels of uranium too high and the empty ones too low, so the real gap may be much wider than r²SCAN's.", "With spin–orbit coupling a gap in r²SCAN is usually too narrow, so it needn't be nearer the real one than the gap without."], "caution": "Some of these results are doubtful; see the notes after them.", "structure": {"cell": {"a": 8.026, "b": 11.157, "c": 4.047}, "sites": [["Na", "2a", 0, 0, 0], ["Na", "4f", 0.25, 0.25, 0.5], ["U", "2b", 0.5, 0, 0], ["S", "4h", 0.2749, 0, 0.5], ["S", "4i", 0, 0.2735, 0]], "relaxed_in": "r²SCAN", "starting_structure": "a calculated one, made by putting other elements into a structure from the Materials Project or the Crystallography Open Database and relaxing it with the learned potential PET-OMat"}, "values": {"magnetic_order": "antiferromagnetic", "kind_of_order_is_decided_in_this_method": true, "net_moment_μB_per_formula_unit": 0.0, "site_moments_μB": {"U": [1.18, -1.18], "S2": [0.07, -0.07]}, "with_spin_orbit": {"sizes_of_spin_moments_μB": {"U": 1.07}}, "without_it_on_the_same_k_points": {"sizes_of_spin_moments_μB": {"U": 1.18}}, "list_of_orders": [{"order": "the ground state's order (spins opposed in all of the U–U pairs at 4.05 Å and none at 6.87 Å)", "energy_meV_per_magnetic_atom": -5.4}, {"order": "spins opposed in all of the U–U pairs at 4.05 Å and half at 6.87 Å", "energy_meV_per_magnetic_atom": -4.3}, {"order": "spins opposed in all of the U–U pairs at 4.05 Å and all at 6.87 Å", "energy_meV_per_magnetic_atom": -3.1}, {"order": "spins opposed in none of the U–U pairs at 4.05 Å and all at 6.87 Å", "energy_meV_per_magnetic_atom": -1.0}, {"order": "parallel spins", "energy_meV_per_magnetic_atom": 0}]}, "ground_state": {"method": "r²SCAN", "program": "dft", "energy_above_hull_meV_per_atom": 27}, "notes_on_the_results": {"notes": ["By their coarse meshes of k-points, the list's energies can be several meV off.", "The crystal lies 27 meV per atom above another structure of this formula, one from Alexandria in space group P2/c.", "Spins are opposed in all of the U–U pairs at 4.05 Å. The spins form alternating (001) layers, 4.0 Å apart.", "This is the lowest state found from seven collinear starts. The list's distances and energies, per U, are from rougher runs with fewer k-points, on the structure relaxed from parallel spins. With the full k-points, and relaxed only where that promised a gain, this state lies 5.4 meV per U below parallel spins. Relaxing this order promised next to no gain, so its structure is the one to which the parallel start relaxed. The list leaves out further states, from −0.6 up."]}}